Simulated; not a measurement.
{"formula": "Hf4Co7Si6", "space_group": "Im-3m", "property": "magnetic moments under pressure", "method": {"name": "r²SCAN, from cells of slightly less and more volume with the shape and atoms relaxed, at 0 K", "program": "dft", "known_error": "In our tests of r²SCAN on three strongly magnetic metals, the net moment's fall with pressure was within 12% of the measured one in two of them, but three times too small in YFe₂, and in 29 crystals whose d ln m/d ln V was 1 or more, another meta-GGA found no magnetic order in half, and typically differed by a factor of two in the rest."}, "notes": ["The values leave out spin–orbit coupling."], "caution": "The crystal's structure or ground state is in some doubt; see the notes after the results.", "values": {"log_moment_slope_with_log_volume": 4.23, "hydrostatic_bulk_modulus_GPa": 200}, "structure": {"cell": {"a": 7.643}, "sites": [["Hf", "8c", 0.25, 0.25, 0.25], ["Co", "2a", 0, 0, 0], ["Co", "12d", 0.25, 0, 0.5], ["Si", "12e", 0.3255, 0, 0]], "relaxed_in": "r²SCAN", "starting_structure": "a calculated one from the Open Quantum Materials Database"}, "ground_state": {"method": "r²SCAN", "program": "dft", "energy_above_hull_meV_per_atom": 0, "magnetic_order": "ferromagnetic"}, "notes_on_the_results": {"notes": ["With 2% less and more volume (steps of 0.02 in ln V), and the shape and atoms relaxed, in the same magnetic order, the pressure changes by +4.18 and −3.82 GPa, which is a bulk modulus of 200 GPa.", "The integral of the spin density's size, which is 0.08 μB per atom, changes by −8.39% when squeezed and by +8.51% when stretched, so d ln m/d ln V is 4.23. The net moment changes by −0.050 and +0.041 μB per formula unit.", "The remaining notes are on the crystal's structure and ground state.", "DFT often gives a metal weak moments that the real one lacks, so this one's may not be real."]}, "run_times": {"this_property": ["r²SCAN relaxation in a fixed cell, 3 runs (17 atoms, 8×8×8 k-mesh, spin-polarised): from 22 s (1 step) to 50 s (3 steps) on 16 vCPUs (Intel Xeon), summing to 1.7 min."]}}